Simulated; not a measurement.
{"material": "amorphous SiO₂/largely crystalline HfO₂ with an oxide layer of 50% Dy and 50% Lu", "family": "dipole layers between amorphous silica and largely crystalline hafnia", "design": {"dopant": "Lu", "codopant": "Dy", "share": 50}, "added_cations_1e14_per_cm2": {"Dy": 3.63, "Lu": 3.63}, "method": "Learned potentials made this structure. NEP89 quenched the two films, and PET-MAD relaxed them, and then, with every mass set to 25 u, melted the middle of the stack at 5000 K, held it at 3200 K for 4.5 ps, cooled it to 1400 K in 9 ps and then to 100 K, and relaxed it. r²SCAN in our DFT code at 500 eV (PAW, Γ point, dipole correction) then relaxed it for up to 12 steps, towards 0.12 eV/Å. Atoms tagged 0 stayed where the potentials put them, and those tagged 2 moved as one body. The undoped stacks' and crystalline oxides' values were calculated beforehand in our DFT code, with the same PAW files. A threshold shift is the vacuum step of a blank, which is the same stack with a layer of HfO₂, less this stack's. The learned potential is poor for open 4f shells, so it melted Y in place of Dy, and only the DFT relaxation tells the two apart. There Dy is trivalent, with its 4f electrons held in the core, so their levels are left out of the gap.", "check_against_measurements": "This method missed its check: for six elements, differences between mean shifts were 0.32 V off, where 0.25 was allowed and predicting no change gives 0.44. That supports a large change's direction, and not its size. The other quantities are unchecked. Measured with Dy alone, in other stacks: about −0.25 V from a 1 nm cap, of which an unknown share reached the interface (Van Elshocht et al., Journal of Vacuum Science and Technology B 27, 209, 2009). No measured shift was compared for Lu.", "limits": "There is no silicon channel, gate metal or fixed charge, and the layer was put at the interface by hand. The potentials have no explicit long-range electrostatics. PET-MAD's energies favour large dipoles more than r²SCAN's do, so it probably exaggerates differences between layers. The slab's free faces can set its gap. The melt's height is fixed by an assumed volume for each oxide, which the added thickness mostly repeats.", "note": "This is one small glass. Its step scatters from glass to glass by 0.6 to 1.2 V, depending on the layer, so only the mean of many is a prediction. A state's shares are as our DFT code divides it among the atoms, and another division would give other shares.", "caution": "Some of these results are doubtful; see the notes after them.", "zero_of_the_shifts": "The blank only adds HfO₂ to HfO₂, which should shift nothing, yet its vacuum step lies 0.26 ± 0.05 V from that of the stack with no layer, for an unknown cause. So the zero of these shifts is unsure by about that much, and those from the blank were mostly more negative than the measured ones.", "threshold_shift_of_all_cells_V": {"mean": -0.386, "standard_error": 0.072, "cells": 128, "mean_from_the_stack_with_no_layer": -0.121}, "r2SCAN": {"vacuum_step_hafnia_less_silica_eV": -0.723, "slab_gap_eV": 4.238, "highest_filled_state_shares": {"O": 0.94, "Si": 0.0, "Hf": 0.05, "Lu": 0.0, "Dy": 0.01}, "lowest_empty_state_shares": {"O": 0.4, "Si": 0.0, "Hf": 0.59, "Lu": 0.01, "Dy": 0.0}, "threshold_shift_V": -0.866, "largest_force_left_eV_per_angstrom": 0.514, "dopants": {"Dy": {"effective_coordination_number": 5.48, "oxygen_bond_angstrom": 2.283, "share_of_its_oxygens_on_Si": 0.53, "share_of_its_oxygens_on_Hf": 0.53}, "Lu": {"effective_coordination_number": 4.83, "oxygen_bond_angstrom": 2.18, "share_of_its_oxygens_on_Si": 0.52, "share_of_its_oxygens_on_Hf": 0.57}}, "Si_O_Si_bridges": 39, "oxygens_on_one_Si": 17, "O_O_bonds": 0}, "structure_from_the_learned_potentials": {"cell_angstrom": [10.5, 10.5, 29.0], "elements": "O Si O O Si O O O O O O O Si Si O O Si Si O O Si O O O O O O Si Si O Si Si O Si Si Si O Si O O O Si Si O O O O O Si Si O O Si Si O O O O O O Si O O O O Si O O O O Si O O O O Hf O O Hf O O O O O O O Hf O O O O O O Hf O O O O Hf O O O Hf Hf O O Hf Hf O O O O O O O O Hf O Hf O Hf Hf O Hf O Hf O Hf O Hf Hf O Hf O O Hf O Hf Hf O O Hf O Hf O Lu Dy Lu O O O Dy O O Dy O O O Lu O Dy O Lu O", "tags": "11101010001001110000010010011111101100010101111100010010000101001011001012222211221111222121212211221211112221111112122212222121211121212221121111111111111111111111", "positions_angstrom": [[4.949, 4.464, 10.142], [2.557, 6.672, 11.61], [2.476, 3.425, 10.254], [10.174, 3.996, 5.292], [4.287, 3.075, 14.095], [6.128, 1.006, 5.769], [4.507, 1.968, 9.59], [4.032, 7.667, 8.393], [0.287, 7.834, 7.607], [8.171, 8.088, 7.957], [3.629, 4.44, 14.705], [9.475, 1.37, 5.683], [5.433, 10.312, 6.664], [3.862, 3.472, 9.395], [9.872, 8.481, 9.921], [7.676, 1.254, 16.495], [9.619, 8.668, 8.357], [2.504, 10.096, 6.925], [2.319, 4.42, 5.67], [2.261, 8.677, 6.123], [0.765, 8.012, 6.063], [6.847, 7.127, 10.012], [1.303, 0.606, 6.552], [10.314, 9.224, 5.452], [8.553, 7.364, 11.943], [5.412, 8.695, 6.346], [7.575, 3.194, 5.593], [6.649, 6.672, 16.536], [1.656, 9.054, 12.99], [6.522, 5.58, 12.045], [7.01, 7.083, 11.634], [6.004, 9.487, 13.568], [10.382, 4.16, 9.855], [4.936, 7.294, 7.089], [5.146, 4.809, 11.69], [1.088, 3.989, 10.964], [6.409, 2.52, 7.896], [6.594, 1.3, 8.957], [6.242, 6.45, 7.536], [1.459, 5.512, 11.525], [8.523, 5.543, 8.515], [9.538, 8.587, 11.501], [10.264, 0.127, 6.336], [7.309, 1.364, 10.325], [0.756, 2.989, 12.15], [2.668, 7.729, 12.902], [3.988, 5.926, 12.069], [6.113, 8.056, 12.654], [9.132, 2.937, 6.0], [0.816, 5.0, 5.924], [6.099, 10.469, 8.147], [2.465, 7.606, 10.311], [6.217, 2.586, 6.271], [9.75, 4.507, 8.389], [6.144, 5.726, 15.302], [9.269, 3.171, 7.604], [0.504, 5.069, 7.522], [4.152, 6.164, 6.212], [0.719, 6.55, 5.359], [4.261, 9.51, 10.442], [3.755, 4.588, 6.443], [7.648, 5.706, 17.479], [2.544, 9.824, 8.517], [3.454, 4.271, 8.007], [0.374, 8.328, 12.345], [7.463, 6.754, 8.529], [5.048, 3.51, 12.661], [5.711, 0.248, 12.565], [3.888, 0.28, 6.523], [4.923, 3.544, 5.944], [3.344, 8.698, 9.437], [9.679, 10.195, 7.799], [9.255, 0.698, 20.102], [2.669, 2.474, 21.688], [10.443, 2.466, 21.883], [4.073, 7.716, 22.178], [2.701, 0.717, 23.639], [7.953, 0.718, 23.64], [9.868, 5.263, 16.698], [6.497, 7.104, 19.652], [10.437, 5.962, 21.887], [7.947, 4.217, 23.654], [10.065, 5.896, 18.541], [8.783, 4.215, 20.087], [5.734, 10.024, 17.586], [4.718, 4.585, 17.465], [9.32, 4.213, 22.179], [2.697, 4.214, 23.649], [0.262, 0.711, 23.698], [7.48, 7.912, 15.998], [2.661, 5.96, 21.691], [9.292, 7.74, 20.13], [7.91, 5.96, 21.693], [2.953, 5.105, 16.605], [7.92, 2.476, 21.693], [10.444, 9.461, 21.88], [4.494, 4.262, 20.061], [5.301, 2.421, 15.189], [1.411, 2.465, 23.271], [7.95, 7.714, 23.644], [0.941, 1.67, 16.011], [5.509, 7.72, 23.708], [4.76, 6.159, 19.013], [7.683, 9.752, 16.692], [8.673, 3.844, 15.782], [1.096, 8.322, 18.995], [4.073, 4.217, 22.178], [6.662, 2.468, 23.275], [5.19, 9.465, 21.887], [4.795, 9.146, 14.603], [7.858, 9.342, 18.696], [1.44, 9.58, 14.498], [2.93, 9.568, 17.356], [4.138, 8.07, 19.913], [1.515, 3.668, 19.386], [0.259, 7.714, 23.703], [8.242, 6.138, 19.552], [5.513, 0.717, 23.701], [9.325, 7.712, 22.176], [5.506, 4.217, 23.707], [2.666, 9.541, 19.336], [4.079, 0.719, 22.175], [2.698, 7.714, 23.646], [6.657, 5.966, 23.279], [5.194, 2.469, 21.886], [8.213, 2.33, 19.515], [5.186, 5.968, 21.892], [9.411, 2.007, 15.976], [2.668, 9.464, 21.69], [6.075, 9.581, 19.595], [9.911, 9.527, 19.158], [9.721, 2.417, 18.047], [1.41, 9.461, 23.271], [4.12, 0.479, 19.992], [7.92, 9.464, 21.691], [1.332, 2.239, 18.105], [0.256, 4.212, 23.705], [9.33, 0.713, 22.173], [6.66, 9.466, 23.273], [1.18, 0.455, 19.1], [9.764, 9.692, 17.104], [1.406, 5.961, 23.275], [10.4, 6.807, 15.785], [4.855, 2.408, 19.296], [6.606, 3.042, 18.445], [7.869, 0.964, 12.605], [1.177, 8.421, 16.395], [1.294, 5.671, 19.764], [1.144, 4.257, 16.728], [3.309, 1.871, 13.639], [6.519, 1.028, 19.85], [4.228, 0.341, 16.255], [7.321, 10.021, 14.331], [8.933, 10.008, 11.81], [4.417, 6.887, 14.301], [5.318, 7.131, 17.319], [2.829, 6.861, 15.717], [2.809, 6.13, 18.407], [6.495, 3.737, 16.414], [2.098, 10.392, 12.181], [1.118, 1.461, 13.67], [9.395, 1.565, 14.004], [3.969, 0.784, 11.439], [3.519, 1.989, 17.803]]}, "structure_after_r2SCAN": {"cell_angstrom": [10.5, 10.5, 29.0], "elements": "O Si O O Si O O O O O O O Si Si O O Si Si O O Si O O O O O O Si Si O Si Si O Si Si Si O Si O O O Si Si O O O O O Si Si O O Si Si O O O O O O Si O O O O Si O O O O Si O O O O Hf O O Hf O O O O O O O Hf O O O O O O Hf O O O O Hf O O O Hf Hf O O Hf Hf O O O O O O O O Hf O Hf O Hf Hf O Hf O Hf O Hf O Hf Hf O Hf O O Hf O Hf Hf O O Hf O Hf O Lu Dy Lu O O O Dy O O Dy O O O Lu O Dy O Lu O", "tags": "11101010001001110000010010011111101100010101111100010010000101001011001012222211221111222121212211221211112221111112122212222121211121212221121111111111111111111111", "positions_angstrom": [[4.953, 4.484, 10.06], [2.515, 6.663, 11.493], [2.509, 3.347, 10.214], [10.174, 3.996, 5.292], [4.116, 3.022, 13.906], [6.128, 1.006, 5.769], [4.567, 1.95, 9.524], [4.032, 7.667, 8.393], [0.287, 7.834, 7.607], [8.171, 8.088, 7.957], [3.321, 4.251, 14.552], [9.475, 1.37, 5.683], [5.433, 10.312, 6.664], [3.895, 3.457, 9.359], [9.874, 8.489, 9.921], [7.809, 1.555, 16.206], [9.619, 8.668, 8.357], [2.504, 10.096, 6.925], [2.319, 4.42, 5.67], [2.261, 8.677, 6.123], [0.765, 8.012, 6.063], [6.817, 7.128, 9.979], [1.303, 0.606, 6.552], [10.314, 9.224, 5.452], [8.559, 7.217, 11.871], [5.412, 8.695, 6.346], [7.575, 3.194, 5.593], [6.493, 6.908, 16.031], [1.586, 9.081, 12.872], [6.493, 5.53, 11.968], [6.997, 7.037, 11.595], [5.915, 9.554, 13.294], [10.382, 4.117, 9.827], [4.936, 7.294, 7.089], [5.086, 4.846, 11.613], [1.113, 3.958, 10.893], [6.409, 2.52, 7.896], [6.594, 1.3, 8.957], [6.242, 6.45, 7.536], [1.454, 5.474, 11.44], [8.523, 5.543, 8.515], [9.405, 8.551, 11.474], [10.264, 0.127, 6.336], [7.39, 1.465, 10.251], [0.772, 2.962, 12.062], [2.558, 7.759, 12.725], [3.961, 5.99, 11.961], [6.136, 8.095, 12.516], [9.132, 2.937, 6.0], [0.816, 5.0, 5.924], [6.099, 10.469, 8.147], [2.344, 7.566, 10.181], [6.217, 2.586, 6.271], [9.75, 4.507, 8.389], [6.037, 5.929, 14.798], [9.269, 3.171, 7.604], [0.504, 5.069, 7.522], [4.152, 6.164, 6.212], [0.719, 6.55, 5.359], [4.189, 9.44, 10.465], [3.755, 4.588, 6.443], [7.449, 5.901, 16.943], [2.544, 9.824, 8.517], [3.454, 4.271, 8.007], [0.2, 8.45, 12.397], [7.463, 6.754, 8.529], [4.836, 3.502, 12.487], [5.645, 0.301, 12.271], [3.888, 0.28, 6.523], [4.923, 3.544, 5.944], [3.295, 8.666, 9.418], [9.679, 10.195, 7.799], [9.049, 1.02, 19.568], [2.469, 2.813, 21.137], [10.243, 2.805, 21.331], [3.873, 8.054, 21.627], [2.501, 1.056, 23.088], [7.753, 1.057, 23.088], [9.513, 5.701, 15.925], [6.287, 7.183, 18.952], [10.237, 6.301, 21.336], [7.747, 4.556, 23.102], [9.905, 6.316, 17.789], [8.729, 4.54, 19.525], [5.611, 10.326, 17.027], [4.424, 4.772, 17.042], [9.12, 4.552, 21.627], [2.497, 4.553, 23.097], [0.062, 1.05, 23.146], [7.397, 8.139, 15.656], [2.46, 6.299, 21.14], [9.102, 7.986, 19.591], [7.71, 6.299, 21.141], [2.469, 4.987, 16.337], [7.72, 2.815, 21.141], [10.243, 9.8, 21.328], [4.257, 4.6, 19.541], [5.251, 2.442, 14.909], [1.21, 2.804, 22.719], [7.75, 8.052, 23.092], [0.853, 1.758, 15.69], [5.308, 8.059, 23.157], [4.492, 6.421, 18.411], [7.609, 10.046, 16.254], [8.322, 4.172, 15.126], [0.961, 8.529, 18.716], [3.873, 4.556, 21.626], [6.462, 2.807, 22.724], [4.989, 9.804, 21.335], [4.622, 9.277, 14.238], [7.67, 9.659, 18.284], [1.581, 9.644, 14.385], [2.772, 9.726, 16.958], [4.001, 8.39, 19.406], [1.61, 4.232, 18.248], [0.058, 8.053, 23.152], [8.075, 6.403, 18.962], [5.313, 1.056, 23.149], [9.125, 8.05, 21.624], [5.306, 4.556, 23.156], [2.526, 9.812, 18.911], [3.879, 1.057, 21.623], [2.498, 8.052, 23.094], [6.457, 6.305, 22.727], [4.994, 2.808, 21.334], [8.049, 2.657, 18.958], [4.986, 6.307, 21.34], [9.358, 2.528, 15.53], [2.467, 9.803, 21.138], [5.87, 10.015, 19.03], [9.733, 9.784, 18.747], [9.635, 2.736, 17.62], [1.209, 9.8, 22.719], [3.921, 0.849, 19.439], [7.719, 9.803, 21.14], [1.166, 2.342, 17.603], [0.055, 4.551, 23.153], [9.13, 1.052, 21.622], [6.46, 9.804, 22.721], [1.0, 0.697, 18.714], [9.685, 9.721, 16.756], [1.206, 6.3, 22.723], [10.158, 7.184, 15.013], [4.641, 2.809, 18.676], [6.454, 3.44, 17.952], [7.768, 1.047, 12.368], [1.048, 8.362, 16.213], [1.056, 6.143, 19.157], [0.509, 4.374, 15.783], [3.261, 1.684, 13.544], [6.309, 1.421, 19.281], [3.936, 0.483, 15.706], [7.127, 10.224, 14.141], [8.581, 9.876, 11.701], [4.178, 7.064, 14.276], [5.045, 7.341, 16.616], [2.438, 6.677, 15.332], [2.558, 6.594, 17.805], [6.293, 4.01, 15.909], [1.943, 10.382, 11.972], [1.014, 1.39, 13.466], [9.334, 1.65, 13.708], [3.832, 0.794, 11.305], [3.294, 2.237, 17.215]]}, "notes_on_the_results": {"known_limit": "Where our DFT code holds a lanthanide's 4f shell in the core, it uses pslibrary's PAW files with an added f projector. That projector was set by agreement with VASP, so a repeat in VASP isn't wholly independent. "}, "run_times": ["melt and quench of 2 cells with the learned potential PET-MAD, 64 runs (164 atoms): 3,044 to 5,144 s each on 4 vCPUs (AMD EPYC).", "r²SCAN relaxation in our DFT code, 128 runs (164 atoms): 127 to 1,263 s each on 16 vCPUs (AMD EPYC, Intel Xeon).", "HSE06 single point in our DFT code, 4 runs (164 atoms): 567 to 900 s each on 16 vCPUs (AMD EPYC)."]}